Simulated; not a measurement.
{"formula": "Hf5MnRh4", "space_group": "P4/mmm", "property": "electric field gradients and quadrupole couplings", "method": {"name": "r²SCAN", "program": "dft", "known_error": "In our tests on 74 crystals, 83 quadrupole couplings of various elements lay typically 10% from the measured ones, and within 25% four times in five, though small ones can be far off."}, "notes": ["The gradients are for atoms at rest. Vzz is the tensor's principal value of largest size. A coupling is the size of eQVzz/h, for the isotope's tabulated quadrupole moment Q (Stone, IAEA, INDC(NDS)-0833, 2021). A site's number counts its element's sites in the structure's order.", "Spin–orbit coupling is left out, which can move the gradients at and beside Hf. In our tests it moved some heavy elements' by next to nothing, and Bi's in Bi₂Se₃ by over half."], "values": {"sites": {"Hf1": {"Vzz_1e21_V_per_m2": 5.31, "asymmetry": 0.0, "isotope": "177Hf", "quadrupole_coupling_size_MHz": 433, "highest_NQR_line_MHz": 92.8}, "Hf2": {"Vzz_1e21_V_per_m2": 4.92, "asymmetry": 0.0, "isotope": "177Hf", "quadrupole_coupling_size_MHz": 401, "highest_NQR_line_MHz": 86.0}, "Hf3": {"Vzz_1e21_V_per_m2": 1.62, "asymmetry": 0.0, "isotope": "177Hf", "quadrupole_coupling_size_MHz": 132, "highest_NQR_line_MHz": 28.4}, "Mn": {"Vzz_1e21_V_per_m2": 1.3, "asymmetry": 0.0, "Vzz_axis": "along c", "isotope": "55Mn", "quadrupole_coupling_size_MHz": 10.4, "highest_NQR_line_MHz": 3.11}, "Rh1": {"Vzz_1e21_V_per_m2": -0.84, "asymmetry": 0.0}, "Rh2": {"Vzz_1e21_V_per_m2": -3.39, "asymmetry": 0.0}}}, "structure": {"cell": {"a": 3.271, "c": 15.781}, "sites": [["Hf", "1a", 0, 0, 0], ["Hf", "2g", 0, 0, 0.2015], ["Hf", "2g", 0, 0, 0.4048], ["Mn", "1d", 0.5, 0.5, 0.5], ["Rh", "2h", 0.5, 0.5, 0.1002], ["Rh", "2h", 0.5, 0.5, 0.2987]], "relaxed_in": "r²SCAN", "starting_structure": "a calculated one from the Alexandria database"}, "ground_state": {"method": "r²SCAN", "program": "dft", "energy_above_hull_meV_per_atom": 49, "magnetic_order": "none"}, "notes_on_the_results": {"notes": ["By Löwdin's projections, Mn's d orbitals hold 6.01 electrons, and dxy + dx²−y² − (dxz + dyz)/2 − dz² is −0.06, with z along the axis of Vzz. These counts move charge from anions to cations, so they compare only between sites with like neighbours, and to about 0.03 electron. A positive imbalance makes Vzz more positive, but uneven p orbitals, which aren't counted, often outweigh it.", "At Hf1, Hf2, Hf3, Rh1 and Rh2, a coarser mesh of k-points may change the gradient by up to a quarter, or by 0.04 × 10²¹ V/m² where it is small."]}, "run_times": {"this_property": ["r²SCAN single point with electric field gradients, 2 runs (10 atoms): 15 s (1,176 k-points) and 27 s (2,352 k-points) on 16 vCPUs (Intel Xeon).", "r²SCAN single point (10 atoms, 512 k-points): 27 s on 4 vCPUs (AMD EPYC).", "Together these used 13 vCPU-minutes."]}}